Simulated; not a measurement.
{"formula": "Ba", "space_group": "Im-3m", "property": "the elastic constants, and the bulk, shear and Young's moduli", "method": {"name": "small strains, starting from the crystal as relaxed in LAK", "program": "VASP 6.6.1", "run_in": "LAK", "as_run": ["VASP strained the relaxed crystal, in LAK."], "in_general": "The cell is strained slightly along each independent direction, its atoms are relaxed, and the elastic constants are read from the stresses, in the ground state's own method and magnetic order. The moduli are Hill's means for a dense polycrystal at 0 K. They say how a perfect crystal gives at first, and nothing of when it yields or breaks. Our DFT code, VASP or ABINIT gives the forces and stresses, and our own scripts fit the constants to them. Outside our DFT code they also relax the atoms, and they correct VASP's stress for its cutoff."}, "notes": ["VASP strained the relaxed crystal, in LAK."], "caution": "Some of these results are doubtful; see the notes after them.", "structure": {"cell": {"a": 5.158}, "sites": [["Ba", "2a", 0, 0, 0]], "relaxed_in": "LAK", "starting_structure": "a measured one from the Crystallography Open Database"}, "values": {"bulk_modulus_in_GPa": 9, "shear_modulus_in_GPa": 5, "Young's_modulus_in_GPa": 14}, "notes_on_the_results": {"notes": ["Elastic constants in GPa (atoms relaxed under strains of about 2%): C₁₁ = 13.0, C₁₂ = 7.6, C₄₄ = 8.6.", "A polycrystal, by Hill's mean: bulk modulus 9.4 GPa, shear modulus 5.4 GPa, Young's modulus 13.6 GPa, Poisson's ratio 0.26. The crystal is so anisotropic that the mean is only a rough guide, since Reuss's and Voigt's bounds put the shear modulus between 4.6 and 6.2 GPa."]}, "run_times": {"this_calculation": ["The learned potential PET-OMat, finite-difference Hessian to precondition DFT's relaxation, 2 runs (1 atom): 1 s each on 4 vCPUs (AMD EPYC).", "VASP, LAK relaxation in a fixed cell for the elastic constants, 2 runs (1 atom, 18×18×18 k-mesh, 1 step): 95 s to 1.8 min each on 16 vCPUs.", "Together these used 55 vCPU-minutes."]}}